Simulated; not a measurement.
{"formula": "Sc7Mg2Co2", "space_group": "Imm2", "property": "magnetic ordering temperature, exchange couplings and magnons", "method": {"name": "r²SCAN linear response, with a classical Monte Carlo", "program": "The DFT code and UppASD 6.0.2"}, "notes": ["The spins are turned slightly, with all the electrons free to relax, and the energy is mapped on E = −Σ J e·e over pairs of unit vectors, so a positive J favours parallel spins.", "The response is on a k-mesh of 384 points, with 122 empty bands and a smearing of 0.1 eV.", "The Curie–Weiss temperature is much rougher than an ordering temperature, and can have the wrong sign where couplings compete.", "A coupling's neighbours are the number of such pairs that an atom of its first site has, on average.", "An element's sites are numbered as they come in the structure.", "The remaining notes are on the crystal's structure and ground state.", "r²SCAN puts the magnetic metals Cr, Fe and Co too low in energy beside many of their compounds, so one that has been made can seem unstable, most of all where that element is among its competing phases.", "r²SCAN can give a metal moments that are too large, or that the real one lacks, and can choose the wrong order."], "caution": "Some of these results are doubtful; see the notes after them.", "values": {"curie_temperature_K": 190, "mean_field_temperature_K": 323, "curie_weiss_temperature_K": 323, "model_keeps_the_order": true, "magnon_bandwidth_meV": 284, "mean_spins_within_spheres_μB": {"Co": 0.89}, "chief_couplings": [{"pair": "Co–Co", "distance_Å": 3.2, "neighbours": 2, "J_meV": 26.2}, {"pair": "Co–Co", "distance_Å": 5.55, "neighbours": 4, "J_meV": 1.0}, {"pair": "Co–Co", "distance_Å": 5.67, "neighbours": 1, "J_meV": 4.1}, {"pair": "Co–Co", "distance_Å": 6.4, "neighbours": 2, "J_meV": 7.2}, {"pair": "Co–Co", "distance_Å": 7.16, "neighbours": 4, "J_meV": 0.8}, {"pair": "Co–Co", "distance_Å": 9.6, "neighbours": 2, "J_meV": 1.7}, {"pair": "Co–Co", "distance_Å": 9.6, "neighbours": 1, "J_meV": 0.6}, {"pair": "Co–Co", "distance_Å": 9.6, "neighbours": 4, "J_meV": 0.2}]}, "structure": {"cell": {"a": 3.198, "b": 15.284, "c": 9.868}, "sites": [["Sc", "2a", 0, 0, 0], ["Sc", "4d", 0, 0.1792, 0.4698], ["Sc", "4d", 0, 0.3372, 0.6697], ["Sc", "4d", 0, 0.3503, 0.2812], ["Mg", "2a", 0, 0, 0.6287], ["Mg", "2b", 0, 0.5, 0.8493], ["Co", "4d", 0, 0.1856, 0.9734]], "relaxed_in": "r²SCAN", "starting_structure": "a calculated one from the Alexandria database"}, "ground_state": {"method": "r²SCAN", "program": "dft", "energy_above_hull_meV_per_atom": 121, "magnetic_order": "ferrimagnetic"}, "notes_on_the_results": {"notes": ["In this calculation it is a metal. The moment on Sc1 (0.24 μB) counts as induced, and not as a spin.", "All of one atom's couplings add up to: Co +83.5 meV. The model fades them out between 7 and 14 Å, and each sum is of the faded ones, though the chief couplings are given whole.", "In the model this order is stable against every small turn, so no spiral, canting or other order lies lower.", "Moments this small change their size as they turn, which the model leaves out, so the temperatures may be wrong by a factor of two or more.", "The magnons are from linear spin-wave theory without anisotropy, and the stiffness D of ħω = Dq² is 4850 meV Å², the geometric mean of three principal values that run from 2600 to 14000. That is an exchange stiffness A of 1.7 pJ/m. The stiffness is for the crystal's own net moment, which is 0.12 times the sum of the model's spins. With the two so far apart, neither stiffness is given as a value. The higher magnons would be broadened by the electrons' spin flips. The model holds these small moments at a fixed size, so its magnons may be far off."]}, "run_times": {"this_property": ["r²SCAN single point (11 atoms, 81 k-points, spin-polarised, light settings): 56 s on 4 vCPUs (AMD EPYC).", "r²SCAN single point with exchange couplings (11 atoms, 384 k-points, spin-polarised): 26 min on 16 vCPUs (AMD EPYC).", "UppASD, classical Heisenberg Monte Carlo temperature scan with the model's ground state and spin waves (2 spins and 90 couplings per cell, supercells of some thousands of spins): 24 s on 16 vCPUs (AMD EPYC).", "Together these used 7.2 vCPU-hours."]}}